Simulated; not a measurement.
{"formula": "CsKZrS3", "space_group": "C2/c", "property": "point defect", "of": {"defect": "Cr on Zr's site"}, "method": {"name": "HSE06 supercell at one k-point, with the atoms held where r²SCAN+rVV10 left them after a search in PBEsol, and corrected for its size", "program": "VASP 6.6.1, with our DFT code for the band gap and the permittivities, and pydefect 0.10.1 for the correction", "known_error": "Twelve levels of V to Ni in five semiconductors, none an oxide or halide, lay 0.2 eV too near the valence band on average and up to 0.75."}, "notes": ["Charges from +3 to −2 were calculated, in a supercell of 48 atoms whose images lie 11.3 Å apart. There, at one mean-value k-point, away from Γ, VASP relaxed 37 defect structures with PBEsol, and then, with r²SCAN+rVV10, the best at each charge that the defect held. A relaxation stops, often at its first step in the second functional, once it is predicted to gain under 4 meV more in the first or 8 meV in the second, and that gain is counted. One that runs out of steps may have up to 50 meV left. The size correction (after Kumagai and Oba) uses a static permittivity of 7.5 to 14.9 by axis.", "Where Cr has a partly filled d or f shell, its levels are less sure, since its structures and spins come from semilocal functionals, and a hybrid too can misplace such a shell.", "Only the nearest neighbours are listed, so longer bonds may be left out.", "The remaining notes are on the crystal's structure and ground state.", "The gap in r²SCAN+rVV10 is typically 20 to 30% too narrow, by our tests."], "caution": "Some of these results are doubtful; see the notes after them.", "values": {"host_band_gap_eV": 3.0, "stable_charges": [2, 0, -1, -2], "transition_levels": [{"charges": "+2/0", "above_valence_band_eV": 0.65, "below_conduction_band_eV": 2.34}, {"charges": "0/-1", "above_valence_band_eV": 1.49, "below_conduction_band_eV": 1.51}, {"charges": "-1/-2", "above_valence_band_eV": 2.61, "below_conduction_band_eV": 0.39}]}, "structure": {"cell": {"a": 7.427, "b": 14.812, "c": 6.937, "beta": 102.75}, "sites": [["Cs", "4e", 0, 0.2561, 0.25], ["K", "4e", 0, 0.5879, 0.25], ["Zr", "4e", 0, 0.9522, 0.25], ["S", "4e", 0, 0.792, 0.25], ["S", "8f", 0.2179, 0.0408, 0.5029]], "relaxed_in": "r²SCAN+rVV10", "starting_structure": "a calculated one from the Alexandria database"}, "ground_state": {"method": "r²SCAN+rVV10", "program": "our DFT code", "energy_above_hull_meV_per_atom": 22, "magnetic_order": "none"}, "notes_on_the_results": {"notes": ["VASP then ran HSE06 on six of the defect's structures and on the perfect cell, with the atoms held. Those are the states that were stable in r²SCAN or might become so, with any other spin that lay lowest in PBEsol but that neither of the two could hold, and the hybrid hasn't tested any other charge. The valence-band top is the perfect cell's highest level, moved by r²SCAN's step from its k-point to the true top, and the gap of 3.0 eV is HSE06's by our DFT code.", "As the Fermi level rises through the gap, the defect's charge goes from +2 to 0, then −1, then −2. (+2/0) lies 0.65 eV above the valence-band top and 2.34 eV below the conduction-band bottom. It takes more than one electron at once (negative U), and there the charge +1 lies 0.20 eV higher. (0/−1) lies 1.49 eV above the valence-band top and 1.51 eV below the conduction-band bottom. (−1/−2) lies 2.61 eV above the valence-band top and 0.39 eV below the conduction-band bottom.", "Counting from the valence-band top, the study from r²SCAN+rVV10's energies, in the same gap, has (+2/0) at 0.55 eV; (0/−1) at 1.75 eV; (−1/−2) at 2.78 eV.", "At a charge of +2, with two unpaired electrons and 87% of the atoms' spin on one Cr, it has 4 S at 2.17 to 2.25 Å, where Zr had 5 S at 2.37 to 2.61 Å (of which 1 S is now 2.88 Å away), and lies 0.4 Å off the site, and one S atom has moved 1.1 Å off its site, and two S have formed a bond of 2.09 Å. At a charge of 0, with two unpaired electrons and 85% of the atoms' spin on one Cr, it has 5 S at 2.18 to 2.48 Å, where Zr had 5 S at 2.37 to 2.61 Å. At a charge of −1, with three unpaired electrons and 93% of the atoms' spin on one Cr, it has 5 S at 2.26 to 2.49 Å, where Zr had 5 S at 2.37 to 2.61 Å. At a charge of −2, with four unpaired electrons and 96% of the atoms' spin on one Cr, it has 5 S at 2.39 to 2.56 Å, where Zr had 5 S at 2.37 to 2.61 Å.", "In the study in r²SCAN, the last electron at a charge of −2 is bound hardly more deeply, if at all, than one that traps itself in the perfect crystal, which gains 0.32 eV with its self-interaction avoided. So it may belong or pass to the host, and that charge may not be stable. HSE06 often makes so wide a gap too narrow, by a few tenths of an eV or, in the widest, by over 2 eV, so levels may lie further from one edge or both than is given, and one just inside the true gap may be missed."]}, "run_times": {"this_property": ["Our DFT code, r²SCAN single point, 2 runs (12 atoms): 10 s (24 k-points) and 27 s (120 k-points) on 4 vCPUs (Intel Xeon).", "Our DFT code, r²SCAN single point with band energies (12 atoms, 24 k-points, bands at 82 k-points): 7 s on 16 vCPUs (AMD EPYC).", "Our DFT code, r²SCAN single point with band energies, 2 runs (12 atoms): 17 s (60 k-points, bands at 4 k-points) and 24 s (24 k-points, bands at 40 k-points) on 4 vCPUs (Intel Xeon).", "Our DFT code, HSE06 single point with band energies (12 atoms, 24 k-points, bands at 2 k-points): 57 s on 16 vCPUs (AMD EPYC).", "Our DFT code, r²SCAN DFPT Γ-point phonons, permittivity and Born charges with their ground state (12 atoms, 45 k-points, further k-points of its own for the field's response): 44 s on 16 vCPUs (AMD EPYC).", "pydefect, finite-size charge corrections, 41 runs: 2 to 5 s each on 4 vCPUs, summing to 99 s.", "Its runs, timed or not, include those on the perfect crystal, and the semilocal search for the defect's structures."]}}